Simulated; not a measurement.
{"formula": "FeWO4", "space_group": "P2/c", "property": "a structure, formation energy and energy above competing phases from up to four learned potentials", "method": {"name": "a look by learned potentials, starting from the crystal as relaxed in r²SCAN+U (U = 2.5 eV on Fe and 3 eV on W)", "program": "UPET 0.3.1; MACE 0.3.16; ASE 3.30", "run_in": "the learned potential PET-OMATPES", "as_run": ["Learned potentials relaxed the crystal again, with its symmetry kept, so the structure and all values here come from their relaxations and not from DFT's. They give no moments and no gap. This is PET-OMATPES's structure."], "in_general": "Up to four learned potentials, and not DFT, relax the crystal, its elements and its likeliest competing phases: PET-MAD 1.6 and PET-OMATPES, which learned r²SCAN, and PET-OMat and MACE-MPA-0, which learned PBE. The first that suits it gives the values. None has dispersion or tells magnetic orders apart. For nine in ten dense, nonmagnetic crystals, volume was within 1% of r²SCAN's, and energy above competing phases within 25 meV per atom. ASE relaxes each structure, and our own scripts compare their energies. A gas is taken as a solid, with a fixed correction to r²SCAN's gas in the potentials that learned that functional."}, "notes": ["potential | learned from | space group | volume (Å³ per atom) | formation energy (eV per atom) | height above the lowest mixture (meV per atom)", "Fixed settings of the potentials' relaxations of a crystal and its competing phases, unless a run says otherwise: BFGS moves the atoms and the cell together, in steps of up to 0.15 Å, until the forces are under 0.003 eV/Å or ten energies in a row lie within 0.04 meV per atom. It stops after 300 steps, or fewer in a cell of over 20 atoms, and has then settled only if its energy moved by under 2 meV per atom in the last fifth of those steps."], "values": {"volume_in_a_learned_potential_at_its_own_relaxed_structure_in_Å³_per_atom": 10.81, "formation_energy_in_a_learned_potential_at_its_own_relaxed_structures_in_eV_per_atom": -2.006, "energy_above_competing_phases_in_a_learned_potential_at_its_own_relaxed_structures_in_meV_per_atom": -47}, "structure": {"cell": {"a": 4.763, "b": 5.686, "c": 4.995, "beta": 90.16}, "sites": [["Fe", "2e", 0, 0.1719, 0.25], ["W", "2f", 0.5, 0.68, 0.25], ["O", "4g", 0.2456, 0.1247, 0.6069], ["O", "4g", 0.2888, 0.3911, 0.0652]], "relaxed_in": "r²SCAN+U (U = 2.5 eV on Fe and 3 eV on W)", "starting_structure": "a measured one from the Crystallography Open Database"}, "notes_on_the_results": {"notes": ["Learned potentials relaxed the crystal again, with its symmetry kept, so the structure and all values here come from their relaxations and not from DFT's. They give no moments and no gap. This is PET-OMATPES's structure.", "Relaxed FeWO₄: space group P2/c, 12 atoms in the primitive cell, 10.81 Å³ per atom, 7.77 g/cm³", "{\"group\": \"P2/c\", \"cell\": {\"a\": 4.626, \"b\": 5.672, \"c\": 4.944, \"beta\": 89.43}, \"sites\": [[\"Fe\", \"2e\", 0, 0.1554, 0.25], [\"W\", \"2f\", 0.5, 0.6786, 0.25], [\"O\", \"4g\", 0.2421, 0.1217, 0.5963], [\"O\", \"4g\", 0.2799, 0.3901, 0.0708]]}", "Neighbours: Fe has 6 O (2 at 2.05, 2 at 2.06 and 2 at 2.07 Å) [FeO₆ octahedron, angles 81 to 99°]. W has 6 O (2 at 1.82, 2 at 1.92 and 2 at 2.13 Å) [WO₆ octahedron, uneven bonds, angles 76 to 103°]. O1 has 1 W at 1.82 Å and 2 Fe at 2.06 and 2.07 Å. O2 has 2 W at 1.92 and 2.13 Å and 1 Fe at 2.05 Å. The shortest Fe–Fe distance is 3.04 Å, W–W 3.20 Å and Fe–W 3.50 Å.", "PET-OMATPES | r²SCAN | P2/c | 10.81 | −2.006 | −47", "PET-OMat | PBE | P2/c | 11.83 | not given | not given", "MACE-MPA-0 | PBE | P2/c | 12.05 | not given | not given", "Each potential's energies are on its own scale. It relaxed the elements too, and the listed phases that were likeliest to compete: 16 compounds of other formulas. In PET-OMATPES the energy above these competing phases is −47 meV per atom, which is the height above the mixture.", "PET-MAD is left out, since it learned from calculations without spin. PET-OMat and MACE-MPA-0 learned the oxides and fluorides of Fe and W with a Hubbard U and the metal without, so those energies can't be compared. Given the above, the following numbers count as no result, and can be far off. PET-MAD gave a volume of 10.00 Å³ per atom, a formation energy of −2.028 eV per atom and a height of −22 meV per atom above the lowest mixture. PET-OMat gave a formation energy of −0.445 eV per atom and a height of 15 meV per atom above the lowest mixture. MACE-MPA-0 gave a formation energy of −0.377 eV per atom and a height of −4 meV per atom above the lowest mixture.", "In PET-OMATPES and PET-MAD, the lowest mixture is 63% W₁₇O₄₇ (from the Materials Project, space group P2/m), 36% Fe₃O₄ (space group Fd-3m) and 1.2% elemental Fe (space group Im-3m), by atoms. In PET-OMat, it is 67% WO₃ (from the Materials Project, space group Pm-3m, relaxed from P-42_1m), 29% Fe₃O₄ (space group Fd-3m) and 4% elemental Fe (space group Im-3m), by atoms. In MACE-MPA-0, it is 67% WO₃ (from the Materials Project, space group P-1), 29% Fe₃O₄ (from the Materials Project, space group Pmma, relaxed from Fd-3m) and 4% elemental Fe (space group Im-3m), by atoms.", "PET-OMATPES learned plain r²SCAN, with no Hubbard U and no fitted references, so its energies aren't on the scale of a ground state in r²SCAN+U. In PET-OMat and MACE-MPA-0, which learned PBE, the volume is at least 9% larger than in PET-OMATPES, which learned r²SCAN, where about 2% is usual.", "Relaxing the crystal took 22 steps in PET-OMATPES (from PET-OMat's result), 19 steps in PET-OMat and 20 steps in MACE-MPA-0."]}, "run_times": {"this_calculation": ["The learned potentials MACE-MPA-0, PET-MAD, PET-OMat and PET-OMATPES, relaxation in each, 21 runs: from 20 s (14 atoms) to 2.1 min (116 atoms) on 4 vCPUs, summing to 19 min.", "The learned potentials MACE-MPA-0, PET-MAD, PET-OMat and PET-OMATPES, relaxation in each (196 atoms): 4.3 min on 16 vCPUs (AMD EPYC).", "Together these used 2.4 vCPU-hours."]}}